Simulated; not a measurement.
{"series": "Loss of Cl from MCl2(NEtMe) as a radical, in the gas", "what_changes": "the central atom, M", "about": "These values are gathered from the members' own records, and the series may have further members that aren't given here. A pair of members is compared in the methods that have both. The methods disagree on it if two put it in opposite orders, each by more than any stated margin, and it's otherwise too close to tell if one is within that margin. Signs are counted likewise. A percentage is null where the mean size is within the margin. Agreement between methods doesn't show that they're right.", "quantities": [{"quantity": "the reaction's enthalpy at 298 K, in kJ/mol", "methods_and_checks": ["Single points, in Gaussian bases, on PBE0-D3(BJ) structures, with shared vibrational and spin–orbit terms. CCSD(T) is in a triple-zeta basis, with MP2's correction to quadruple zeta. A member may never have been made. The check that follows covers only the members that are marked as within it. On 36 measured main-group bond enthalpies (nearly all to H, halogens or alkyls, and none of them to Ga or In), ωB97M-V is off by a mean of 10 kJ/mol (3.1%), and passes the marks that were set beforehand."], "members": [{"member": "BCl2(NEtMe)", "ωB97M-V": 511.8, "PBE0-D3(BJ)": 493.9, "r²SCAN-D4": 486.6, "ωB97M(2)": 504.7, "CCSD(T)": 496.4}, {"member": "AlCl2(NEtMe)", "ωB97M-V": 505.4, "PBE0-D3(BJ)": 481.1, "r²SCAN-D4": 484.1, "ωB97M(2)": 494.5, "CCSD(T)": 492.9}, {"member": "GaCl2(NEtMe)", "ωB97M-V": 422.6, "PBE0-D3(BJ)": 416.2, "r²SCAN-D4": 414.9, "ωB97M(2)": 424.1, "CCSD(T)": 422.9}, {"member": "InCl2(NEtMe)", "ωB97M-V": 368.9, "PBE0-D3(BJ)": 356.3, "r²SCAN-D4": 352.4, "ωB97M(2)": 372.4, "CCSD(T)": 356.7}], "agreement": {"margin": 4.0, "all methods": {"on_each_member's_sign": {"agree": 4, "disagree": 0}, "on_each_pair's_order": {"agree": 5, "disagree": 0, "too_close_to_tell": 1}}, "PBE0-D3(BJ) against ωB97M-V": {"on_each_member's_sign": {"agree": 4, "disagree": 0}, "on_each_pair's_order": {"agree": 6, "disagree": 0}, "mean_difference": -15.3, "mean_absolute_difference_as_percent_of_the_mean_size": 3.4, "mean_absolute_difference_in_changes_between_members_as_percent_of_their_mean_size": 11.5}, "r²SCAN-D4 against ωB97M-V": {"on_each_member's_sign": {"agree": 4, "disagree": 0}, "on_each_pair's_order": {"agree": 5, "disagree": 0, "too_close_to_tell": 1}, "mean_difference": -17.7, "mean_absolute_difference_as_percent_of_the_mean_size": 3.9, "mean_absolute_difference_in_changes_between_members_as_percent_of_their_mean_size": 11.2}, "ωB97M(2) against ωB97M-V": {"on_each_member's_sign": {"agree": 4, "disagree": 0}, "on_each_pair's_order": {"agree": 6, "disagree": 0}, "mean_difference": -3.25, "mean_absolute_difference_as_percent_of_the_mean_size": 1.3, "mean_absolute_difference_in_changes_between_members_as_percent_of_their_mean_size": 10.1}, "CCSD(T) against ωB97M-V": {"on_each_member's_sign": {"agree": 4, "disagree": 0}, "on_each_pair's_order": {"agree": 5, "disagree": 0, "too_close_to_tell": 1}, "mean_difference": -9.95, "mean_absolute_difference_as_percent_of_the_mean_size": 2.2, "mean_absolute_difference_in_changes_between_members_as_percent_of_their_mean_size": 9.3}}}, {"quantity": "the length of the bond that breaks, in Å", "methods_and_checks": ["Relaxed in PBE0-D3(BJ), in the DFT code. On 33 measured gas-phase bond lengths, PBE0-D3(BJ) is off by a mean of 0.009 Å (0.5%), and passes the marks that were set beforehand."], "members": [{"member": "BCl2(NEtMe)", "PBE0-D3(BJ)": 1.77}, {"member": "AlCl2(NEtMe)", "PBE0-D3(BJ)": 2.085}, {"member": "GaCl2(NEtMe)", "PBE0-D3(BJ)": 2.12}, {"member": "InCl2(NEtMe)", "PBE0-D3(BJ)": 2.322}]}]}